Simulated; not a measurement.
{"formula": "Li4NiFeO6", "space_group": "C2", "property": "electric field gradients and quadrupole couplings", "method": {"name": "r²SCAN+U (U = 2.4 eV on Ni and 2.5 eV on Fe)", "program": "our DFT code", "known_error": "In our tests on 74 crystals, none a known magnet or with a U, 83 quadrupole couplings lay typically 10% from the measured ones, but small ones can be far off, and in four salts with nearly degenerate d orbitals Fe's Mössbauer splittings were mostly 1.6 to 3 times too large."}, "notes": ["The gradients are for atoms at rest. Vzz is the tensor's principal value of largest size. A coupling is the size of eQVzz/h, for the isotope's tabulated quadrupole moment Q (Stone, IAEA, INDC(NDS)-0833, 2021). A site's number counts its element's sites in the structure's order.", "The gradient at Ni is less sure than the known error says. In our repeats of gradients over 0.3 × 10²¹ V/m² that passed our other checks, our DFT code's and VASP's sizes differed by over a quarter at 17 of 48 sites of Ni and 12 of 44 of Ir, against 4% of all others.", "The gradients are those of the magnetic state, whose order, uneven filling of the orbitals or slight distortion can give a site a gradient or an asymmetry that the structure's symmetry forbids. Where it makes a site's atoms differ, the largest is given. An NQR line leaves out the hyperfine field of that order, which would split it.", "The remaining notes are on the crystal's structure and ground state.", "In our tests on oxides, the gap in r²SCAN with a U missed measured ones by 0.5 eV on average, and was about as often too wide as too narrow.", "r²SCAN+U can choose the wrong magnetic order, or give one to a crystal that really has none."], "caution": "Some of these results are doubtful; see the notes after them.", "values": {"sites": {"Li1": {"Vzz_1e21_V_per_m2": 0.059, "asymmetry": 0.72, "Vzz_axis": "at 87° to its shortest bond (to O)", "isotope": "7Li", "quadrupole_coupling_size_MHz": 0.057, "highest_NQR_line_MHz": 0.031}, "Li2": {"Vzz_1e21_V_per_m2": 0.126, "asymmetry": 0.41, "Vzz_axis": "towards a neighbouring O", "isotope": "7Li", "quadrupole_coupling_size_MHz": 0.122, "highest_NQR_line_MHz": 0.063}, "Li3": {"Vzz_1e21_V_per_m2": -0.179, "asymmetry": 0.05, "Vzz_axis": "towards a neighbouring O", "isotope": "7Li", "quadrupole_coupling_size_MHz": 0.173, "highest_NQR_line_MHz": 0.087}, "Li4": {"Vzz_1e21_V_per_m2": 0.008, "asymmetry": 0.75, "Vzz_axis": "at 64° to its shortest bond (to O)", "isotope": "7Li", "quadrupole_coupling_size_MHz": 0.0079, "highest_NQR_line_MHz": 0.0043}, "Ni": {"Vzz_1e21_V_per_m2": -0.63, "asymmetry": 0.96, "isotope": "61Ni", "quadrupole_coupling_size_MHz": 2.45, "highest_NQR_line_MHz": 1.4}, "Fe": {"Vzz_1e21_V_per_m2": 15.7, "asymmetry": 0.65}, "O1": {"Vzz_1e21_V_per_m2": -10.4, "asymmetry": 0.46, "isotope": "17O", "quadrupole_coupling_size_MHz": 6.47, "highest_NQR_line_MHz": 1.87}, "O2": {"Vzz_1e21_V_per_m2": -11.0, "asymmetry": 0.6, "isotope": "17O", "quadrupole_coupling_size_MHz": 6.78, "highest_NQR_line_MHz": 1.92}, "O3": {"Vzz_1e21_V_per_m2": -10.2, "asymmetry": 0.53, "isotope": "17O", "quadrupole_coupling_size_MHz": 6.3, "highest_NQR_line_MHz": 1.8}}}, "structure": {"cell": {"a": 4.87, "b": 8.421, "c": 4.958, "beta": 109.47}, "sites": [["Li", "2a", 0, 0, 0], ["Li", "2a", 0, 0.3244, 0], ["Li", "2a", 0, 0.6658, 0], ["Li", "2b", 0, 0.1613, 0.5], ["Ni", "2b", 0, 0.8303, 0.5], ["Fe", "2b", 0, 0.4952, 0.5], ["O", "4c", 0.2174, 0.6633, 0.7249], ["O", "4c", 0.2482, 0.4824, 0.2756], ["O", "4c", 0.246, 0.8419, 0.2793]], "relaxed_in": "r²SCAN+U (U = 2.4 eV on Ni and 2.5 eV on Fe)", "starting_structure": "a calculated one from the Open Quantum Materials Database"}, "ground_state": {"method": "r²SCAN+U", "program": "our DFT code", "energy_above_hull_meV_per_atom": 14, "magnetic_order": "antiferromagnetic"}, "notes_on_the_results": {"notes": ["Where the asymmetry is near 1, Vzz's sign and axis say little.", "The remaining notes are on the crystal's structure and ground state.", "The electrons with a U may settle in several states, and this is the lowest that a search found in this cell."]}, "run_times": {"this_property": ["Our DFT code, r²SCAN+U single point with electric field gradients (24 atoms, 256 k-points, spin-polarised): 97 s on 16 vCPUs (Intel Xeon)."]}}